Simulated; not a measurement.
{"formula": "Ca2NiMnO6", "space_group": "P312", "property": "quasiparticle band gap", "method": {"name": "G₀W₀ from r²SCAN, without phonons or spin–orbit coupling, but for the values that name the coupling", "program": "VASP 6.6.1", "known_error": "In our tests on 16 magnetic insulators of 3d metals, G₀W₀ from r²SCAN missed the measured gap, mostly an optical one, by 0.35 eV on average and by 1.1 at worst, and was usually too narrow."}, "notes": ["The d orbitals of Mn are filled as in the ground state, but neither r²SCAN nor G₀W₀ has a U.", "The least direct gap is taken within one spin.", "Excitations within a partly filled d shell can absorb light far below this gap.", "VASP gives the quasiparticle levels, in the ground state's magnetic order, and our own scripts extrapolate them in k-points and basis and interpolate them between k-points.", "Coordinates of k are in the reciprocal axes of the conventional cell.", "The remaining notes are on the crystal's structure and ground state.", "r²SCAN+U can choose the wrong magnetic order, or give one to a crystal that really has none."], "caution": "The crystal's structure or ground state is in some doubt; see the notes after the results.", "structure": {"cell": {"a": 5.423, "c": 4.88}, "sites": [["Ca", "1a", 0, 0, 0], ["Ca", "1d", "1/3", "2/3", 0.5], ["Ni", "1e", "2/3", "1/3", 0], ["Mn", "1f", "2/3", "1/3", 0.5], ["O", "6l", 0.4012, 0.0679, 0.2479]], "relaxed_in": "r²SCAN+U (U = 2.4 eV on Ni and 1.7 eV on Mn)", "starting_structure": "a calculated one from the Alexandria database"}, "values": {"band_gap_eV": 2.84, "gap_type": "indirect", "valence_top_at": "M", "conduction_bottom_at": "L", "least_direct_gap_eV": 3.02, "least_direct_gap_at": "near k = (0.62, −0.25, 0.11)", "numerical_error_eV": 0.12, "band_gap_with_spin_orbit_eV": 2.83, "band_gap_in_r²SCAN_eV": 1.62, "distance_between_the_two_spins'_valence_tops_eV": 0.49, "distance_between_the_two_spins'_conduction_bottoms_eV": 0.0, "quasiparticle_weight_at_valence_top": 0.69, "quasiparticle_weight_at_conduction_bottom": 0.69}, "ground_state": {"method": "r²SCAN+U", "program": "our DFT code", "energy_above_hull_meV_per_atom": 23, "band_gap_eV": 1.82, "magnetic_order": "ferromagnetic", "kind_of_order_is_decided_in_this_method": false}, "notes_on_the_results": {"notes": ["Both edges belong to the majority spin.", "The valence top of the majority spin lies 0.49 eV above the other spin's, and the two spins' conduction bottoms are level. So either spin may have the conduction bottom, whichever is named here. In r²SCAN+U the valence top belongs to the other spin.", "By their charge within the atoms' spheres, the states at the top are 40% O p, 27% Mn d and 19% Ni d, and those at the bottom 51% Ni d and 32% O p. In these runs r²SCAN's own gap is 1.62 eV. The electrons' permittivity ε∞, in the RPA on r²SCAN's orbitals, is 4.3 on the finest mesh. The quasiparticles' weights Z are 0.69 at the top and 0.69 at the bottom.", "Convergence: meshes of 8 and 12 k-points, with the screening and the empty bands cut off at 100 eV, put the two edge states 3.23 eV apart. Extrapolating the mesh changes that by −0.02 eV, and extrapolating the basis by −0.38 eV. These steps are numerical, and only their sum is G₀W₀'s gap. The basis's effect was found on a coarse mesh, with cutoffs of up to 400 eV, and carried to these states by a fit on their orbitals. The gap's numerical error is about ±0.12 eV, mostly from the basis.", "With spin–orbit coupling and the spins along c, the gap is 2.83 eV. The shifts are those of like states in self-consistent r²SCAN+U, at the edges' k-points and others near them in energy. That run has a U of 4 eV, starts from the collinear filling of the d orbitals, and tries no other.", "The remaining notes are on the crystal's structure and ground state.", "The magnetic order is undecided, since the lowest states are too close to rank with confidence.", "The gap depends on the order: in r²SCAN+U and on the same k-points, another state, with opposed spins and no net moment, has a gap that is 0.05 eV wider."]}, "run_times": {"this_property": ["Our DFT code, r²SCAN+U single point with band energies (10 atoms, 384 k-points, bands at 2 k-points, spin-polarised): 46 s on 4 vCPUs (Intel Xeon)."]}}